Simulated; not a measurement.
{"formula": "Ca3Ni6Si2", "space_group": "Im-3m", "property": "Bader charges", "method": {"name": "r²SCAN, with Bader's analysis of the density", "program": "our DFT code", "known_error": "In our tests on over 100 crystals, our DFT code's and VASP's mean charges of an element differed by 0.01 e in the median, and by about 0.3 e at most, in perchlorates, where our DFT code's match a calculation with all the electrons."}, "notes": ["A Bader charge is not an oxidation state: in a salt it's usually smaller, and in an alloy it also counts how the atoms share the space.", "Our own script averages the atoms' charges, and gives any maximum of the density on a bond between two like atoms of a non-metal or metalloid to those atoms.", "Electrons between the atoms, as in an electride, count as an atom's unless the density has a maximum there."], "caution": "The crystal's structure or ground state is in some doubt; see the notes after the results.", "values": {"mean_charges_e": {"Ca": 1.26, "Ni": -0.52, "Si": -0.25}, "mean_basin_volumes_Å3": {"Ca": 13.2, "Ni": 15.0, "Si": 17.6}, "electrons_outside_the_atoms_per_formula_unit": 0.2}, "structure": {"cell": {"a": 8.764}, "sites": [["Ca", "12e", 0.2929, 0, 0], ["Ni", "24h", 0, 0.323, 0.323], ["Si", "8c", 0.25, 0.25, 0.25]], "relaxed_in": "r²SCAN", "starting_structure": "a calculated one from the Alexandria database"}, "ground_state": {"method": "r²SCAN", "program": "our DFT code", "energy_above_hull_meV_per_atom": 37, "magnetic_order": "ferromagnetic", "kind_of_order_is_decided_in_this_method": false}, "notes_on_the_results": {"notes": ["The density has maxima away from the nuclei, whose 0.20 electrons per formula unit belong to no atom.", "The basins leave out 2% of the cell, where the density is under 0.001 electrons per bohr³ or belongs to no atom.", "The remaining notes are on the crystal's structure and ground state.", "The magnetic order is undecided, since a rougher run with opposed spins, which are slight within the atomic spheres, ended near or below parallel spins and wasn't followed up. DFT often gives a metal weak moments that the real one lacks, so this one's may not be real."]}, "run_times": {"this_property": ["Our DFT code, r²SCAN single point with Bader charges (22 atoms, 7×7×7 k-mesh, spin-polarised): 81 s on 16 vCPUs (Intel Xeon)."]}}